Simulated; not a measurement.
{"property": "how strain changes a hop's barrier", "host": "θ-Al2O3", "formula": "Al2O3", "defect": "F on a site of O paired with a vacancy of O", "symbol": "F_O–v_O", "method": "Plane-wave PAW DFT, in a supercell of 190 sites with one k-point away from Γ, Gaussian smearing of 0.01 eV and no symmetry, at 0 K and without vibrations, dispersion or spin–orbit coupling. The starts are the lowest form and the highest saddle of the lowest path for long-range travel that a search with elastic bands had found in r²SCAN, without strain and with an older build. That path keeps the vacancy within 4.3 Å of the guest. r²SCAN relaxed the atoms to 0.005 eV/Å without strain, and to 0.01 at each strain of the series. The saddle, to twice those forces, came from a minimum-mode search that tested its curvature and order once but not its ends, and was mostly followed by relaxations across that mode and our own Newton steps along it. HSE06 and PBEsol each moved the atoms again, without strain. Each method has its own lattice and elastic constants, and its cutoff's middle is 570 eV in r²SCAN, 510 eV in HSE06 and 510 eV in PBEsol. Each relaxed cell was searched for lower electronic states. A strained one starts from the unstrained structure and magnetic order, so another form may come lower under strain. Dipoles come from the stress less the perfect supercell's, averaged over the defect's own symmetry. Charged formation energies have Kumagai and Oba's correction, with r²SCAN's static permittivity and its slope in the strain. Their dipoles take the band edge's own slope, in place of the program's estimated offset. A barrier is a plain difference of energies.", "known_error": "This kind missed its check against measurements. The main methods missed five measured migration volumes, all small, by 93% of their mean size on average. Only one was in a host with a gap, germanium, where r²SCAN has the right sign but over twice the size. No saddle's anisotropy was checked. A migration volume can depend on the supercell's size, mostly in oxides and Ge. In r²SCAN a larger supercell changed 13 of 77 migration volumes by over 10% and 0.5 Å³, with a median of 19% among those. Ten of them were among the 32 in oxides, and two among the five in Ge.", "definitions": "Strain and stress are positive in tension. The conventional cell's a lies along x and its b in the plane of x and y, and tensors are listed as xx, yy, zz, yz, xz and xy. The elastic dipole is minus the formation energy's slope in the strain, with the atoms' chemical potentials fixed. The relaxation volume is that energy's slope in the pressure, where 1 Å³ is 6.24 meV/GPa. It's the crystal's change of volume at a fixed number of sites. An atom's listed neighbours are only its nearest, and may leave out bonds that are over about a tenth longer. So these volumes and the series leave out the new site that a vacancy's atom may take elsewhere, which its formation volume and enthalpy would include. A charged defect's values depend on where its electrons go, and have the Fermi level tied to the valence band's top unless they name the conduction band. Where a strain splits either edge, dipoles and slopes take its mean. The barrier is the saddle's energy over the lowest form's, which needn't lie beside it, and leaves out the defect's formation. The migration dipole is the saddle's less the mean over the lowest form's orientations, and a positive migration volume means that pressure raises the barrier. Under biaxial strain the crystal is a film on the named plane with a free face, and under uniaxial stress a bar along the named direction with free sides, both by linear elasticity.", "notes": ["The guest and the vacancy have formal charges of one sign, so the pair may not stay together.", "Another form lay within 0.15 eV of the lowest, and could fall below it under strain.", "At the charge +3: In the search this pair lay above its separated parts at every Fermi level, so it isn't bound, and would last only while they can't move.", "This charge needn't be the stable one at a given Fermi level.", "Without strain, one such path runs only along one line, or any equivalent one, and the search found none as low that spreads further."], "host_crystal": {"space_group": "C2/m", "a_b_c_Å": {"r²SCAN": [11.809, 2.91, 5.621], "HSE06": [11.802, 2.908, 5.615], "PBEsol": [11.814, 2.919, 5.635]}, "β_in_r²SCAN_degrees": 104.1, "volume_per_atom_Å3": {"r²SCAN": 9.37, "HSE06": 9.35, "PBEsol": 9.42}, "bulk_modulus_GPa": {"r²SCAN": 203, "HSE06": 203, "PBEsol": 190}, "elastic_constants_in_r²SCAN_GPa": {"C11": 298, "C12": 123, "C13": 147, "C15": -30, "C22": 428, "C23": 71, "C25": 16, "C33": 444, "C35": 17, "C44": 83, "C46": 23, "C55": 113, "C66": 133}, "band_gap_eV": {"r²SCAN": 5.57, "HSE06": 6.6, "PBEsol": 4.55}, "gap_under_pressure_meV_per_GPa": {"r²SCAN": 44.9, "HSE06": 45.4, "PBEsol": 44.9}}, "lowest_form": {"charge": 3, "net_spin_μB": 0, "structure_in_r²SCAN": {"point_group_within_0.1_Å": "m", "in_words": "One F has 1 Al at 1.80 Å and 2 Al at 2.09 to 2.12 Å, and lies on a site of O, which in the perfect crystal has 3 neighbours at a mean 1.83 Å. One Al lies between the sites, with 3 O at 1.75 to 1.76 Å and 1 Al at 2.52 Å. A site of Al, which in the perfect crystal has 4 neighbours at a mean 1.76 Å, is empty, with 3 O at 1.75 to 1.87 Å from its middle. A site of O, which in the perfect crystal has 3 neighbours at a mean 1.83 Å, is empty, with 2 Al at 2.15 Å from its middle.", "nearest_atoms_Å": ["Al -0.35 0.00 1.42", "F 2.34 0.01 -0.34", "O 0.20 -1.42 0.55", "O 0.20 1.42 0.54", "O -2.09 0.00 1.67", "Al 1.84 0.00 -2.07", "Al 1.99 1.59 0.97", "Al 1.99 -1.60 0.99", "Al -0.83 1.65 -2.73", "Al -0.83 -1.65 -2.73", "Al 0.73 0.00 3.70"]}, "Bader_charges_and_volumes_in_r²SCAN": "F -0.94 e and 12.1 Å³; Al +2.59 e and 3.3 Å³; the perfect host's Al +2.59 e and 3.3 Å³; the perfect host's O -1.73 e and 13.4 Å³", "elastic_dipole_eV": {"r²SCAN": [-0.2, 5.0, 14.7, 0.0, 0.7, 0.0], "HSE06": [0.4, 5.2, 15.0, 0.0, 1.2, 0.0], "PBEsol": [-0.7, 4.8, 14.4, 0.0, 0.8, 0.0]}, "relaxation_volume_Å3": {"r²SCAN": 4.2, "HSE06": 4.5, "PBEsol": 4.0}, "relaxation_volume_with_the_Fermi_level_at_the_conduction_band_Å3": {"r²SCAN": 25.8, "HSE06": 26.3, "PBEsol": 25.6}}, "saddle": {"charge": 3, "net_spin_μB": 0, "structure_in_r²SCAN": {"point_group_within_0.1_Å": "-1", "in_words": "One F lies between the sites, with 2 Al at 2.06 Å. A site of O, which in the perfect crystal has 3 neighbours at a mean 1.83 Å, is empty, with 1 Al at 1.92 Å and 2 Al at 2.16 to 2.22 Å from its middle. A second has the same distances. The host's other largest moves are Al by 0.35 Å and Al by 0.35 Å.", "nearest_atoms_Å": ["F 0.00 0.00 0.00", "Al -1.46 -0.65 -1.31", "Al 1.46 0.65 1.31", "Al 1.58 2.37 -1.95", "Al -1.58 -2.37 1.95", "Al 1.62 -0.95 -1.99", "Al -1.62 0.95 1.99"]}, "Bader_charges_and_volumes_in_r²SCAN": "F -0.94 e and 14.4 Å³", "elastic_dipole_eV": {"r²SCAN": [-4.7, 14.9, 19.0, 0.2, -6.1, -4.3], "HSE06": [-4.0, 15.3, 19.4, 0.1, -5.7, -4.4], "PBEsol": [-4.6, 14.3, 18.1, 0.2, -5.2, -4.0]}, "relaxation_volume_Å3": {"r²SCAN": 5.9, "HSE06": 6.2, "PBEsol": 5.4}, "relaxation_volume_with_the_Fermi_level_at_the_conduction_band_Å3": {"r²SCAN": 27.4, "HSE06": 28.0, "PBEsol": 27.0}}, "hop": {"largest_moves_between_its_ends": "F by (2.3, 1.4, -1.0) Å, Al by (-0.4, 0.0, -1.0) Å and Al by (-0.4, 0.0, -1.0) Å", "barrier_eV": {"r²SCAN": 1.82, "HSE06": 1.89, "PBEsol": 1.78}, "migration_dipole_eV": {"r²SCAN": [-4.5, 9.8, 4.2, 0.2, -6.8, -4.3], "HSE06": [-4.5, 10.0, 4.4, 0.1, -6.9, -4.4], "PBEsol": [-4.0, 9.4, 3.6, 0.2, -6.0, -4.0]}, "migration_volume_Å3": {"r²SCAN": 1.6, "HSE06": 1.6, "PBEsol": 1.4}, "slopes_of_the_barrier": {"meV_per_%_of_biaxial_strain": {"(0 0 1)": {"r²SCAN": -18, "HSE06": -19, "PBEsol": -19}}, "meV_per_%_of_strain_under_uniaxial_stress": {"[1 0 0]": {"r²SCAN": 106, "HSE06": 107, "PBEsol": 96}}}, "classical_rates_with_an_assumed_prefactor_of_1e13_per_s": {"at_400_°C": {"log10_of_hops_per_s": {"r²SCAN": -0.7, "HSE06": -1.1, "PBEsol": -0.3}, "factor_at_1_GPa_of_pressure": {"r²SCAN": 0.84, "HSE06": 0.84, "PBEsol": 0.86}, "range_of_the_methods_in_decades": 0.8}}}, "agreement_of_the_methods": "Each of the defect's volumes and slopes has 3 methods. Of the 7 that aren't close to zero, they agree on every sign, and their range is a median 10% of the largest size.", "series_in_r²SCAN": {"hydrostatic_pressure": {"volume_change_%": [-1.5, 0.0, 1.5], "pressure_GPa": [3.14, 0.0, -2.97], "lowest_form": {"mean_distance_from_F_to_its_1_nearest_Al_Å": [1.794, 1.798, 1.802], "mean_distance_from_an_empty_site_of_O_to_its_neighbours_less_any_that_has_left_its_site_Å": [2.139, 2.154, 2.168]}, "saddle": {"mean_distance_from_F_to_its_2_nearest_Al_Å": [2.048, 2.065, 2.081], "mean_distance_from_an_empty_site_of_O_to_its_neighbours_Å": [2.086, 2.1, 2.115]}, "barrier_eV": [1.856, 1.824, 1.796]}, "biaxial_strain_on_(0 0 1)": {"strain_%": [-2.0, -1.0, 0.0, 1.0, 2.0], "stress_GPa": [-8.51, -4.3, 0.0, 4.27, 8.45], "volume_change_per_unit_strain": 1.5, "lowest_form": {"mean_distance_from_F_to_its_1_nearest_Al_Å": [1.799, 1.799, 1.798, 1.797, 1.796], "mean_distance_from_an_empty_site_of_O_to_its_neighbours_less_any_that_has_left_its_site_Å": [2.127, 2.141, 2.154, 2.166, 2.179]}, "saddle": {"mean_distance_from_F_to_its_2_nearest_Al_Å": [2.022, 2.044, 2.065, 2.084, 2.097], "mean_distance_from_an_empty_site_of_O_to_its_neighbours_Å": [2.091, 2.096, 2.1, 2.105, 2.109]}, "barrier_eV": [1.889, 1.848, 1.824, 1.811, 1.804]}, "uniaxial_stress_along_[1 0 0]": {"strain_%": [-1.0, 0.0, 1.0], "stress_GPa": [-2.09, 0.0, 2.14], "volume_change_per_unit_strain": 0.45, "lowest_form": {"mean_distance_from_F_to_its_1_nearest_Al_Å": [1.795, 1.798, 1.802], "mean_distance_from_an_empty_site_of_O_to_its_neighbours_less_any_that_has_left_its_site_Å": [2.16, 2.154, 2.148]}, "saddle": {"mean_distance_from_F_to_its_2_nearest_Al_Å": [2.045, 2.065, 2.085], "mean_distance_from_an_empty_site_of_O_to_its_neighbours_Å": [2.105, 2.1, 2.096]}, "barrier_eV": [1.72, 1.824, 1.933]}}, "run_times": ["r²SCAN relaxation and search for lower states of the perfect supercell, in the DFT code (190 atoms): 121 s on 8 vCPUs (AMD EPYC).", "r²SCAN relaxation and search for lower states, in the DFT code (189 atoms): 259 s on 8 vCPUs (Intel Xeon).", "r²SCAN relaxations and searches for lower states under strain of the perfect supercell, in the DFT code, 3 runs (190 atoms): 175 to 450 s each on 8 vCPUs (AMD EPYC).", "r²SCAN relaxations and searches for lower states under strain, in the DFT code (189 atoms): 2,371 s on 8 vCPUs (Intel Xeon).", "r²SCAN saddle search and search for lower states, in the DFT code (189 atoms): 2,368 s on 8 vCPUs (Intel Xeon).", "r²SCAN saddle searches and searches for lower states under strain, in the DFT code (189 atoms): 2,880 s on 8 vCPUs (Intel Xeon).", "HSE06 relaxation and search for lower states of the perfect supercell, in the DFT code (190 atoms): 25 s on one H200.", "HSE06 relaxation and search for lower states, in the DFT code (189 atoms): 27 s on one H100.", "HSE06 saddle search and search for lower states, in the DFT code (189 atoms): 38 s on one H100.", "PBEsol relaxation and search for lower states of the perfect supercell, in the DFT code (190 atoms): 55 s on 8 vCPUs (AMD EPYC).", "PBEsol relaxation and search for lower states, in the DFT code (189 atoms): 222 s on 8 vCPUs (Intel Xeon).", "PBEsol saddle search and search for lower states, in the DFT code (189 atoms): 248 s on 8 vCPUs (Intel Xeon)."]}